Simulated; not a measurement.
{"formula": "Ba2TiO3(TeO3)", "space_group": "R3", "property": "band gap under pressure", "method": {"name": "r²SCAN, from cells of slightly less and more volume with the shape and atoms relaxed, at 0 K", "program": "dft", "known_error": "In our tests of r²SCAN on nine mostly stiff crystals without moments, the gap's dE/d ln V was on average 1.0 eV from the measured one and its dE/dP 7 meV per GPa, though a soft crystal's error per GPa can be many times that."}, "notes": ["The slopes leave out spin–orbit coupling, which can change them.", "The remaining notes are on the crystal's structure and ground state.", "The gap in r²SCAN is typically 20 to 30% too narrow, by our tests."], "structure": {"cell": {"a": 5.92, "c": 15.01}, "sites": [["Ba", "3a", 0, 0, 0], ["Ba", "3a", 0, 0, 0.4925], ["Ti", "3a", 0, 0, 0.7446], ["Te", "3a", 0, 0, 0.2422], ["O", "9b", 0.1521, 0.8125, 0.842], ["O", "9b", 0.1506, 0.3578, 0.3545]], "relaxed_in": "r²SCAN", "starting_structure": "a calculated one from the Alexandria database"}, "values": {"gap_slope_with_pressure_meV_per_GPa": -114, "gap_slope_with_log_volume_eV": 7.29, "least_direct_gap_slope_with_log_volume_eV": 8.38, "hydrostatic_bulk_modulus_GPa": 64.2}, "ground_state": {"method": "r²SCAN", "program": "dft", "energy_above_hull_meV_per_atom": 102, "band_gap_eV": 2.71, "band_gap_with_spin_orbit_eV": 2.67, "magnetic_order": "none"}, "notes_on_the_results": {"notes": ["With 2% less and more volume (steps of 0.02 in ln V), and the shape and atoms relaxed, the pressure changes by +1.40 and −1.17 GPa, which is a bulk modulus of 64.2 GPa. Each 1% of volume changes a by 0.22% and c by 0.56%.", "The r²SCAN gap changes by −152 meV when squeezed and by +140 meV when stretched, so dE/d ln V is 7.29 eV and dE/dP is −113.6 meV per GPa.", "The least direct gap changes by −174 meV when squeezed and by +162 meV when stretched, so its dE/d ln V is 8.38 eV and its dE/dP is −130.6 meV per GPa."]}, "run_times": {"this_property": ["r²SCAN relaxation in a fixed cell, 5 runs (10 atoms, 320 k-points): from 11 s (4 steps) to 24 s (3 steps) on 16 vCPUs, summing to 83 s.", "r²SCAN single point with band energies, 3 runs (10 atoms, 4×4×4 k-mesh, bands at 44 k-points): 29 to 31 s each on 4 vCPUs (AMD EPYC), summing to 90 s.", "Together these used 28 vCPU-minutes."]}}